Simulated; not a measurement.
{"formula": "NaLiCl2", "space_group": "P4/mmm", "property": "refractive index and optical absorption", "method": {"name": "r²SCAN by independent particles, moved to HSE06's gap, without excitons, local fields, phonons or spin–orbit coupling", "program": "dft", "known_error": "In our tests on 54 crystals with direct gaps over 1.2 eV, it missed the refractive index measured below the gap by 3% on average, while Abbe numbers were about a quarter too high, and absorption near the edge was often only half the measured."}, "notes": ["The onsets rest on HSE06's gap, which is too narrow in such halides, and leave out excitons, which lower a real edge and so take back part of that error. In our tests on five, that gap lay from 1.5 eV under the measured edge of absorption to 0.3 above it.", "The remaining notes are on the crystal's structure and ground state.", "The gap of a halide in r²SCAN is typically 25 to 35% too narrow, by our tests."], "structure": {"cell": {"a": 3.82, "c": 5.399}, "sites": [["Na", "1a", 0, 0, 0], ["Li", "1d", 0.5, 0.5, 0.5], ["Cl", "1b", 0, 0, 0.5], ["Cl", "1c", 0.5, 0.5, 0]], "relaxed_in": "r²SCAN", "starting_structure": "a calculated one from the Alexandria database"}, "values": {"refractive_index_at_long_wavelengths": 1.63, "electronic_permittivity": 2.67, "refractive_index_at_589_nm": 1.65, "birefringence_at_long_wavelengths": 0.0, "birefringence_at_589_nm": 0.0, "abbe_number": 50, "onset_of_direct_absorption_at_1_per_μm_eV": 6.95, "onset_above_band_gap_eV": 0.01, "onset_of_direct_absorption_at_10_per_μm_eV": 7.55, "direct_absorption_at_589_nm_per_μm": 0, "efficiency_of_an_ideal_solar_cell_0.5_μm_thick_by_direct_absorption_percent": 0.0}, "ground_state": {"method": "r²SCAN", "program": "dft", "energy_above_hull_meV_per_atom": 34, "magnetic_order": "none"}, "notes_on_the_results": {"notes": ["Every transition is moved up by 0.54 eV, which makes the least direct gap 6.95 eV, as in HSE06. That is also its band gap.", "The transition across r²SCAN's least direct gap, at Γ, is allowed: its Kane energy 2|p|²/m is 9.92 eV, as a mean over polarisations (9.9 across c and 10 along c). That is summed over the 3 transitions within about 0.03 eV of the lowest.", "The polarisations' onsets lie close together: their spread, from where one reaches 1 per μm to where all do, is 0.01 eV.", "Up to 14 eV, the mean ε₂, smoothed by 0.1 eV, has peaks of 5.2 at 10.3 eV, 5.6 at 11.7 eV and 4.8 at 12.4 eV."]}, "run_times": {"this_property": ["HSE06 single point (4 atoms, 64 k-points): 5 s on 16 vCPUs (Intel Xeon).", "r²SCAN single point with independent-particle optics (4 atoms, 192 k-points, 48-point k-mesh for the optics, 31 bands, k·p interpolation between the k-points): 20 s on 4 vCPUs (Intel Xeon).", "r²SCAN single point with independent-particle optics (4 atoms, 192 k-points, 1 k-point for the optics, 11 empty bands): 5 s on 4 vCPUs (Intel Xeon).", "Together these used 3.0 vCPU-minutes."]}}